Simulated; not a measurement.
{"formula": "MgPuO4", "space_group": "P2_1/c", "property": "relaxed structure and formation energy", "method": {"name": "r²SCAN", "program": "dft", "known_error": "On compounds of Pa to Cm in our tests, with or without rVV10, it missed over 50 measured formation enthalpies by 0.07 to 0.08 eV per atom and 147 volumes by 2.2% on average."}, "notes": ["A learned potential took the relaxation's first steps, and DFT finished it. No distortion of lower symmetry was looked for, except any that an order of spins or orbitals brings, so the crystal may be unstable against one.", "The values with spin–orbit coupling rest on a further run, with no atom moved and the spins started along c. All the others leave it out. With Pa to Cm we haven't tested the coupling's effect on the formation energy against measurement, and it can differ much between functionals and between programs.", "The hull is built from a list of measured and predicted phases of these elements, in the same method. Most of those were relaxed by a learned potential and then loosely by DFT, which in a few left the potential's cell as it was.", "In our tests the cohesive energies of Th to Cm missed by up to 1 eV per atom.", "The density takes Pu's mass number as 244.", "A label such as O1 counts that element's sites, in the structure's order.", "The formation energy is relative to hcp Mg, distorted δ-Pu (not its usual form, antiferromagnetic in r²SCAN, unlike the real metal) and O₂ molecules.", "A partly filled 5f shell has several states in r²SCAN, and a calculation can end in one that is up to 0.1 eV per atom above the lowest, with another gap and another ranking of the magnetic orders.", "The moments on plutonium are the spins alone, without the orbital moment, which opposes the spin and is usually as large or larger. The real moments on plutonium, and their order, may be quite different, or they may vanish.", "Plutonium has no stable isotope, so this crystal is radioactive.", "r²SCAN can choose the wrong magnetic order, or give one to a crystal that really has none."], "caution": "Some of these results are doubtful; see the notes after them.", "values": {"formation_energy_eV_per_atom": -2.766, "energy_above_hull_meV_per_atom": 20, "cohesive_energy_eV_per_atom": 5.48, "band_gap_eV": 0.65, "gap_is_direct": true, "least_direct_gap_eV": 0.65, "density_g_per_cm3": 7.19, "volume_Å3_per_atom": 12.8, "magnetic_order": "ferromagnetic", "kind_of_order_is_decided_in_this_method": false, "net_moment_μB_per_formula_unit": 2.0, "formation_energy_with_spin_orbit_eV_per_atom": -2.849, "band_gap_with_spin_orbit_eV": 0.56, "dimensions_of_bonding": 3, "is_polar": false, "nearest_neighbours_Å": {"Pu–O": 1.9, "Mg–O": 2.0}, "neighbours": {"Mg": "6 O (2 at 2.00 and 4 at 2.19 Å) [MgO₆ octahedron, angles 78 to 102°]", "Pu": "6 O (2 at 1.90, 2 at 2.12 and 2 at 2.17 Å) [PuO₆ octahedron, uneven bonds, angles 82 to 98°]", "O1": "1 Pu at 1.90 Å and 2 Mg at 2.19 Å", "O2": "1 Mg at 2.00 Å and 2 Pu at 2.12 and 2.17 Å"}, "shortest_distances_of_other_pairs_Å": {"Mg–Pu": 3.15, "Mg–Mg": 3.9, "Pu–Pu": 3.9}, "lowest_mixture_of_other_formulas": [{"formula": "PuO2", "space_group": "Fm-3m", "share_of_atoms": 0.5, "formation_energy_eV_per_atom": -3.581, "structure_is_from": "the Materials Project"}, {"formula": "MgO", "space_group": "Fm-3m", "share_of_atoms": 0.333, "formation_energy_eV_per_atom": -2.973, "structure_is_from": "the Materials Project"}, {"formula": "O2", "space_group": "C2/m", "share_of_atoms": 0.167, "formation_energy_eV_per_atom": -0.028, "structure_is_from": "the Materials Project"}], "energy_above_that_mixture_meV_per_atom": 20}, "structure": {"cell": {"a": 5.676, "b": 4.95, "c": 6.029, "beta": 114.93}, "sites": [["Mg", "2a", 0, 0, 0], ["Pu", "2d", 0.5, 0, 0.5], ["O", "4e", 0.1797, 0.1905, 0.3606], ["O", "4e", 0.3352, 0.7018, 0.658]], "relaxed_in": "r²SCAN", "before_relaxation": {"source": "a guess, made by putting other elements into another crystal's structure, and relaxing or resizing it with learned potentials", "space_group": "P2_1/c", "cell": {"a": 5.685, "b": 4.99, "c": 5.98, "beta": 114.98}, "sites": [["Mg", "2a", 0, 0, 0], ["Pu", "2d", 0.5, 0, 0.5], ["O", "4e", 0.1742, 0.1834, 0.3661], ["O", "4e", 0.3412, 0.6949, 0.6589]]}}, "notes_on_the_results": {"notes": ["Through its 6 O, Mg shares edges with 2 Pu, and corners with 4 Mg (Mg–O–Mg 126°) and 4 Pu. Through its 6 O, Pu shares edges with 2 Mg, and corners with 4 Mg and 4 Pu (Pu–O–Pu 131°).", "Another structure of this formula, one built by analogy with a form of MgUO₄, in space group Cmmm, lies 8 meV per atom below the crystal. That structure has a formation energy of −2.774 eV per atom and 12.3 Å³ per atom, and is listed with 6 atoms in its primitive cell. On its own mesh of k-points, that structure's gap is 0.6 eV in r²SCAN (a full calculation may find another magnetic order, and a gap that differs by about 1 eV).", "The relaxed crystal is itself among the listed phases, one built by analogy with a form of CaPuO₄.", "The magnetic order is undecided, since the lowest states are too close to rank with confidence.", "The gap depends on the order: in r²SCAN and on the same k-points, another state, with opposed spins and no net moment, has a gap that is 0.05 eV wider.", "The band gap is direct, at the zone-boundary point k = (0.5, 0, 0). Both edges of the gap belong to the majority spin. The conduction bands are as low at Γ, to within 0.01 eV. r²SCAN puts the filled 5f levels of plutonium too high and the empty ones too low, so the real gap may be much wider than r²SCAN's, as it was by 1.5 to 2 eV in our tests of three dioxides. Here k is in the reciprocal axes of the conventional cell.", "Spin–orbit coupling changes the gap by at most a third, and on average narrows the direct gaps by under a third of the least one, so the bands are taken not to be inverted by it."]}, "run_times": {"relaxation_and_ground_state": ["The learned potential PET-OMat, first guess at the structure, which DFT may not use (12 atoms): 15 s on 4 vCPUs (Intel Xeon).", "r²SCAN single point, 9 runs (12 atoms): from 24 s (120 k-points, light settings) to 89 s (150 k-points, spin-polarised, light settings) on 4 vCPUs (Intel Xeon), summing to 10 min.", "r²SCAN single point, 26 runs (spin-polarised): from 15 s (12 atoms, 120 k-points, light settings) to 3.8 min (48 atoms, 40 k-points, light settings) on 16 vCPUs, summing to 24 min.", "r²SCAN relaxation (12 atoms, 120 k-points, spin-polarised, 9 steps): 50 s on 16 vCPUs (AMD EPYC).", "r²SCAN single point with band energies, 2 runs (12 atoms, 240 k-points, spin-polarised): 24 s (bands at 260 k-points) and 36 s (bands at 22 k-points) on 16 vCPUs.", "r²SCAN single point with band energies (12 atoms, 72 k-points, bands at 16 k-points, spin-polarised): 45 s on 4 vCPUs (Intel Xeon).", "r²SCAN+SOC single point with band energies, 2 runs (12 atoms, 72 k-points): 60 s (bands at 16 k-points) and 3.1 min (with a search for the band edges over many further k-points) on 16 vCPUs.", "Together these used 8.8 vCPU-hours."]}}